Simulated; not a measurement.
{"formula": "Pb3ZrTi2O9", "space_group": "Pmm2", "property": "quasiparticle band gap", "method": {"name": "G₀W₀ from r²SCAN with the DFT code's correction for the incomplete basis, without phonons or spin–orbit coupling, but for the values that name the coupling", "program": "The DFT code, with the basis correction from", "known_error": "In our tests on 28 compounds of Ti, V or Cr, G₀W₀ from r²SCAN with the basis correction and the self-energy's diagonal alone missed 9 measured band gaps by 0.3 eV on average (by 6% in the median) and by 0.9 at worst, and was too wide in 7 and too narrow in 2. It lay from 0.27 eV below to 2.61 eV above the 19 measured optical gaps, which excitons can lower, and differed from them by 32% in the median. Spin–orbit coupling was included in 24 of those tests."}, "notes": ["For the gap with spin–orbit coupling, each band edge is moved as the coupling moves it in r²SCAN.", "Excitons absorb light below this gap: by some tens of meV in a covalent semiconductor, by up to several tenths of an eV in an oxide, and by 1 to 4 eV where molecular ions or separate groups, such as NO₂⁻ or VO₄³⁻, hold them.", "Coordinates of k are in the reciprocal axes of the conventional cell."], "structure": {"cell": {"a": 3.965, "b": 11.792, "c": 4.367}, "sites": [["Pb", "1a", 0, 0, 0], ["Pb", "2g", 0, 0.3251, 0.0011], ["Zr", "1d", 0.5, 0.5, 0.5586], ["Ti", "2h", 0.5, 0.1622, 0.5511], ["O", "1b", 0, 0.5, 0.6613], ["O", "1c", 0.5, 0, 0.6529], ["O", "1d", 0.5, 0.5, 0.1114], ["O", "2g", 0, 0.1625, 0.6438], ["O", "2h", 0.5, 0.163, 0.1517], ["O", "2h", 0.5, 0.3231, 0.6486]], "relaxed_in": "r²SCAN", "starting_structure": "a calculated one from the Materials Project"}, "values": {"band_gap_eV": 3.67, "gap_type": "indirect", "valence_top_at": "zone-boundary point k = (0, 0.5, 0)", "conduction_bottom_at": "zone-boundary point k = (0, 0, 0.5)", "least_direct_gap_eV": 3.86, "least_direct_gap_at": "zone-boundary point k = (0, 0.5, 0)", "numerical_error_eV": 0.25, "quasiparticle_weight_at_valence_top": 0.77, "quasiparticle_weight_at_conduction_bottom": 0.74, "gap_between_the_same_states_in_r²SCAN_eV": 2.46, "gap_between_the_same_states_with_bare_exchange_eV": 13.3, "band_gap_with_spin_orbit_eV": 3.64, "least_direct_gap_with_spin_orbit_eV": 3.84}, "ground_state": {"method": "r²SCAN", "program": "dft", "energy_above_hull_meV_per_atom": 23, "band_gap_eV": 2.46, "band_gap_with_spin_orbit_eV": 2.44, "magnetic_order": "none"}, "notes_on_the_results": {"notes": ["On 96 k-points, with the screening and the empty bands cut off at 100 eV, G₀W₀'s gap is an unconverged 3.71 eV between the final edge states. Extrapolating the mesh, from 36 and 96 points, changes that by 0.00 eV. The DFT code's own correction for the incomplete basis, taken from two further runs on that finer mesh, one without it and one with it and with the program's own choice of bands and screening cutoff, changes it by −0.04 eV. The numerical error is about ±0.25 eV, mostly from the basis. The basis's share of that error isn't measured for this crystal, but is taken as 40% of the correction, and at least 0.25 eV.", "The compact d levels of Ti converge very slowly with the basis in GW, so where they form a band edge, the gap rests on the DFT code's correction for that basis, and may be off by a few tenths of an eV. Its accuracy isn't established for Ti, where the error may be larger.", "As is usual, this G₀W₀ takes only the self-energy's diagonal, and linearises the quasiparticle equation. The weights Z are from the runs without the basis correction.", "The DFT code gives the quasiparticle levels and their correction for the basis, and our own scripts extrapolate them in k-points and interpolate them onto a denser mesh of k-points."]}, "run_times": {"this_property": ["G₀W₀@r²SCAN quasiparticle energies with their ground state (15 atoms, 12 k-points, 530 bands, 100 eV screening cutoff): 34 s on 4 vCPUs (AMD EPYC).", "G₀W₀@r²SCAN quasiparticle energies with their ground state (15 atoms, 36 k-points, 530 bands, 100 eV screening cutoff): 43 s on 16 vCPUs (AMD EPYC).", "G₀W₀@r²SCAN quasiparticle energies with their ground state (15 atoms, 96 k-points, 530 bands, 100 eV screening cutoff): 2.3 min on 60 vCPUs (AMD EPYC).", "r²SCAN single point with band energies, 3 runs (15 atoms, 50 k-points): from 9 s (bands at 1 k-point) to 18 s (bands at 14 k-points) on 4 vCPUs, summing to 37 s.", "G₀W₀@r²SCAN quasiparticle energies without the basis correction, with their ground state (15 atoms, 96 k-points, 530 bands, 100 eV screening cutoff): 11 min on 4 vCPUs (Intel Xeon).", "G₀W₀@r²SCAN quasiparticle energies with the basis correction, with their ground state (15 atoms, 96 k-points, 369 bands, 100 eV screening cutoff): 14 min on 4 vCPUs (Intel Xeon).", "r²SCAN+SOC single point with band energies (15 atoms, 50 k-points, with a search for the band edges over many further k-points): 2.2 min on 4 vCPUs (Intel Xeon Platinum 8488C).", "Together these used 4.4 vCPU-hours."]}}